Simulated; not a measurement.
{"formula": "CaNiIrP2", "space_group": "I-4m2", "property": "Mössbauer parameters", "of": {"nucleus": "193Ir"}, "method": {"name": "r²SCAN", "program": "dft", "known_error": "These runs use's own PAW data, which differ from the ground state's."}, "notes": ["Spin–orbit coupling is left out, which can move the gradients at and beside Ir. In our tests it moved some heavy elements' by next to nothing, and Bi's in Bi₂Se₃ by over half."], "structure": {"cell": {"a": 3.97, "c": 9.558}, "sites": [["Ca", "2a", 0, 0, 0], ["Ni", "2c", 0, 0.5, 0.25], ["Ir", "2d", 0, 0.5, 0.75], ["P", "4e", 0, 0, 0.3799]], "relaxed_in": "r²SCAN", "starting_structure": "a calculated one from the Alexandria database"}, "values": {"sites": {"Ir": {"isomer_shift_mm_per_s": -0.43, "quadrupole_splitting_mm_per_s": -0.89, "Vzz_1e21_V_per_m2": -5.79, "asymmetry": 0, "Vzz_axis": "along c"}}}, "ground_state": {"method": "r²SCAN", "program": "dft", "energy_above_hull_meV_per_atom": 122, "magnetic_order": "none"}, "notes_on_the_results": {"notes": ["The parameters are for atoms at rest. Velocities are for the γ ray of 73 keV. The splitting has the sign of eQVzz, for the ground level's tabulated quadrupole moment Q of +751 mb (Stone, IAEA, INDC(NDS)-0833, 2021).", "By Löwdin's projections in the DFT code, Ir's d orbitals hold 8.18 electrons, and dxy + dx²−y² − (dxz + dyz)/2 − dz² is −0.07, with z along the axis of Vzz. These counts move charge from anions to cations, so they compare only between sites with like neighbours, and to about 0.03 electron. A positive imbalance makes Vzz more positive, but uneven p orbitals, which aren't counted, often outweigh it.", "The isomer shift is against Ir metal, from the density at the nucleus by a straight line that is fitted to the measured shifts of 7 sites. So few sites make the known error itself unsure, and five of them are complex ions, which we calculated in salts of our own choice."]}, "run_times": {"this_property": ["r²SCAN single point with electric field gradients (5 atoms, 5,400 k-points): 55 s on 4 vCPUs (Intel Xeon).", "r²SCAN single point with electric field gradients on a coarser k-mesh as a check (5 atoms, 3,087 k-points): 18 s on 4 vCPUs (Intel Xeon).", "r²SCAN single point (5 atoms, 1,200 k-points): 27 s on 4 vCPUs (Intel Xeon).", "Together these used 6.7 vCPU-minutes."]}}